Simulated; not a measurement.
{"formula": "Sr3Ca2Pd2", "space_group": "C2/m", "property": "plasma frequency and Fermi velocity", "method": {"name": "r²SCAN", "program": "The DFT code and BoltzTraP2 26.3.1", "known_error": "In our tests on 28 metals, its plasma frequencies missed the measured ones by 13% in the median and were mostly too high, most of all in the magnets Fe and FeSn, at 1.7 and 2.6 times the measured."}, "notes": ["BoltzTraP2 interpolated the bands from 1825 irreducible k-points. The sums over the Fermi surface are at 300 K, without spin–orbit coupling. The plasma frequency is Drude's, unscreened. All electrons are taken to have one mean free path λ, which isn't calculated. Correlations that make electrons heavier are left out."], "structure": {"cell": {"a": 13.784, "b": 4.155, "c": 9.031, "beta": 111.23}, "sites": [["Sr", "2a", 0, 0, 0], ["Sr", "4i", 0.1245, 0, 0.4323], ["Ca", "4i", 0.3186, 0, 0.172], ["Pd", "4i", 0.3181, 0, 0.7929]], "relaxed_in": "r²SCAN", "starting_structure": "a calculated one from the Alexandria database"}, "values": {"plasma_frequency_eV": 2.27, "rms_fermi_velocity_1e5_m_per_s": 3.98, "resistivity_times_mean_free_path_1e-16_ohm_m2": 41.4, "lowest_plasma_frequency_eV": 1.84, "highest_plasma_frequency_eV": 2.62, "resistivity_times_mean_free_path_along_best_axis_1e-16_ohm_m2": 34.3, "resistivity_times_mean_free_path_along_worst_axis_1e-16_ohm_m2": 60.0}, "ground_state": {"method": "r²SCAN", "program": "dft", "energy_above_hull_meV_per_atom": 29, "magnetic_order": "none"}, "notes_on_the_results": {"notes": ["The plasma frequency is 2.62 eV at 6° from the normal to the bc plane, 2.30 along b and 1.84 at 6° from c, with a root mean square of 2.27. On their own k-mesh, these sums have 0.43 states per eV and atom at the Fermi level.", "The resistivity times λ is 34.3 × 10⁻¹⁶ Ω m² at 8° from the normal to the bc plane, 37.5 along b and 60.0 at 8° from c, with a harmonic mean of 41.4."]}, "run_times": {"this_property": ["r²SCAN single point with band energies, 7 runs (7 atoms, 200 k-points): from 10 s (bands at 104 k-points) to 35 s (bands at 1,825 k-points) on 16 vCPUs (AMD EPYC), summing to 2.0 min.", "BoltzTraP2, band interpolation and Boltzmann transport, 4 runs (7 atoms, 5 bands): from 3 s (104 irreducible k-points) to 13 s (1,825 irreducible k-points) on 4 vCPUs (AMD EPYC), summing to 24 s.", "Together these used 34 vCPU-minutes."]}}